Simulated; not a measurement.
{"series": "Ions by the loss of Br from SiBrIₙ, in the gas", "what_changes": "the number of I ligands, n", "about": "These values are gathered from the members' own records, and the series may have further members that aren't given here. A pair of members is compared in the methods that have both. The methods disagree on it if two put it in opposite orders, each by more than any stated margin, and it's otherwise too close to tell if one is within that margin. Signs are counted likewise. A percentage is null where the mean size is within the margin. Agreement between methods doesn't show that they're right.", "quantities": [{"quantity": "the threshold at 0 K of dissociative attachment, with the electron on what is lost, in eV", "methods_and_checks": ["A threshold is the least energy that an electron has to bring for the parts at rest, with no barrier or resonance calculated, and a negative one means that the step gives out energy. Single points in PySCF, in a triple-zeta basis with diffuse functions (quadruple zeta for CCSD(T)), on ωB97X-D3(BJ) structures, with a shared spin–orbit shift and, unless the value is vertical, zero-point energy. A member may never have been made. Each ion has the lowest form that any start reached. Other isomers weren't searched for, and may lie lower. Thresholds of attachment aren't checked against measurements."], "members": [{"member": "e⁻ + SiBr → Si + Br⁻", "ωB97M-V": 0.5, "PBE0-D3(BJ)": 0.54, "r²SCAN-D4": 0.52, "B2GP-PLYP-D3(BJ)": 0.47, "CCSD(T)": 0.41}, {"member": "e⁻ + SiBrI → SiI + Br⁻", "ωB97M-V": 0.39, "PBE0-D3(BJ)": 0.35, "r²SCAN-D4": 0.31, "B2GP-PLYP-D3(BJ)": 0.34, "CCSD(T)": 0.27}, {"member": "e⁻ + SiBrI2 → SiI2 + Br⁻", "ωB97M-V": -1.11, "PBE0-D3(BJ)": -0.81, "r²SCAN-D4": -0.77, "B2GP-PLYP-D3(BJ)": -0.92, "CCSD(T)": -1.06}, {"member": "e⁻ + SiBrI3 → SiI3 + Br⁻", "ωB97M-V": 0.33, "PBE0-D3(BJ)": 0.24, "r²SCAN-D4": 0.13, "B2GP-PLYP-D3(BJ)": 0.29, "CCSD(T)": 0.27}], "agreement": {"margin": 0.05, "all methods": {"on_each_member's_sign": {"agree": 4, "disagree": 0}, "on_each_pair's_order": {"agree": 5, "disagree": 0, "too_close_to_tell": 1}}, "PBE0-D3(BJ) against ωB97M-V": {"on_each_member's_sign": {"agree": 4, "disagree": 0}, "on_each_pair's_order": {"agree": 6, "disagree": 0}, "mean_difference": 0.0525, "mean_absolute_difference_as_percent_of_the_mean_size": 20.2, "mean_absolute_difference_in_changes_between_members_as_percent_of_their_mean_size": 25.6}, "r²SCAN-D4 against ωB97M-V": {"on_each_member's_sign": {"agree": 4, "disagree": 0}, "on_each_pair's_order": {"agree": 6, "disagree": 0}, "mean_difference": 0.02, "mean_absolute_difference_as_percent_of_the_mean_size": 27.5, "mean_absolute_difference_in_changes_between_members_as_percent_of_their_mean_size": 35.2}, "B2GP-PLYP-D3(BJ) against ωB97M-V": {"on_each_member's_sign": {"agree": 4, "disagree": 0}, "on_each_pair's_order": {"agree": 5, "disagree": 0, "too_close_to_tell": 1}, "mean_difference": 0.0175, "mean_absolute_difference_as_percent_of_the_mean_size": 13.3, "mean_absolute_difference_in_changes_between_members_as_percent_of_their_mean_size": 14.9}, "CCSD(T) against ωB97M-V": {"on_each_member's_sign": {"agree": 4, "disagree": 0}, "on_each_pair's_order": {"agree": 5, "disagree": 0, "too_close_to_tell": 1}, "mean_difference": -0.055, "mean_absolute_difference_as_percent_of_the_mean_size": 13.7, "mean_absolute_difference_in_changes_between_members_as_percent_of_their_mean_size": 11.0}}}, {"quantity": "the threshold at 0 K of dissociative ionisation, in eV", "methods_and_checks": ["A threshold is the least energy that an electron has to bring for the parts at rest, with no barrier or resonance calculated, and a negative one means that the step gives out energy. Single points in PySCF, in a triple-zeta basis with diffuse functions (quadruple zeta for CCSD(T)), on ωB97X-D3(BJ) structures, with a shared spin–orbit shift and, unless the value is vertical, zero-point energy. A member may never have been made. Each ion has the lowest form that any start reached. Other isomers weren't searched for, and may lie lower. The check that follows covers only the members that are marked as within it. On 16 measured thresholds of dissociative ionisation (of halomethanes, three hydrides and three carbonyls), ωB97M-V is off by a mean of 0.25 eV (2.1%), which passes the limit of 3% that was set beforehand, as do its trends."], "members": [{"member": "e⁻ + SiBr → Si⁺ + Br + 2 e⁻", "ωB97M-V": 11.62, "PBE0-D3(BJ)": 12.0, "r²SCAN-D4": 12.14, "B2GP-PLYP-D3(BJ)": 11.7, "CCSD(T)": 11.78}, {"member": "e⁻ + SiBrI → SiI⁺ + Br + 2 e⁻", "ωB97M-V": 10.7, "PBE0-D3(BJ)": 10.94, "r²SCAN-D4": 10.99, "B2GP-PLYP-D3(BJ)": 10.73, "CCSD(T)": 10.71}, {"member": "e⁻ + SiBrI2 → SiI2⁺ + Br + 2 e⁻", "ωB97M-V": 10.88, "PBE0-D3(BJ)": 11.02, "r²SCAN-D4": 11.02, "B2GP-PLYP-D3(BJ)": 10.89, "CCSD(T)": 10.88}, {"member": "e⁻ + SiBrI3 → SiI3⁺ + Br + 2 e⁻", "ωB97M-V": 10.78, "PBE0-D3(BJ)": 10.8, "r²SCAN-D4": 10.76, "B2GP-PLYP-D3(BJ)": 10.7, "CCSD(T)": 10.73}], "agreement": {"margin": 0.05, "all methods": {"on_each_member's_sign": {"agree": 4, "disagree": 0}, "on_each_pair's_order": {"agree": 4, "disagree": 1, "too_close_to_tell": 1}}, "PBE0-D3(BJ) against ωB97M-V": {"on_each_member's_sign": {"agree": 4, "disagree": 0}, "on_each_pair's_order": {"agree": 5, "disagree": 1}, "mean_difference": 0.195, "mean_absolute_difference_as_percent_of_the_mean_size": 1.8, "mean_absolute_difference_in_changes_between_members_as_percent_of_their_mean_size": 41.3}, "r²SCAN-D4 against ωB97M-V": {"on_each_member's_sign": {"agree": 4, "disagree": 0}, "on_each_pair's_order": {"agree": 4, "disagree": 1, "too_close_to_tell": 1}, "mean_difference": 0.233, "mean_absolute_difference_as_percent_of_the_mean_size": 2.2, "mean_absolute_difference_in_changes_between_members_as_percent_of_their_mean_size": 61.9}, "B2GP-PLYP-D3(BJ) against ωB97M-V": {"on_each_member's_sign": {"agree": 4, "disagree": 0}, "on_each_pair's_order": {"agree": 5, "disagree": 0, "too_close_to_tell": 1}, "mean_difference": 0.01, "mean_absolute_difference_as_percent_of_the_mean_size": 0.5, "mean_absolute_difference_in_changes_between_members_as_percent_of_their_mean_size": 17.5}, "CCSD(T) against ωB97M-V": {"on_each_member's_sign": {"agree": 4, "disagree": 0}, "on_each_pair's_order": {"agree": 5, "disagree": 0, "too_close_to_tell": 1}, "mean_difference": 0.03, "mean_absolute_difference_as_percent_of_the_mean_size": 0.5, "mean_absolute_difference_in_changes_between_members_as_percent_of_their_mean_size": 22.4}}}, {"quantity": "the threshold at 0 K of dissociative attachment, with the electron on what remains, in eV", "methods_and_checks": ["A threshold is the least energy that an electron has to bring for the parts at rest, with no barrier or resonance calculated, and a negative one means that the step gives out energy. Single points in PySCF, in a triple-zeta basis with diffuse functions (quadruple zeta for CCSD(T)), on ωB97X-D3(BJ) structures, with a shared spin–orbit shift and, unless the value is vertical, zero-point energy. A member may never have been made. Each ion has the lowest form that any start reached. Other isomers weren't searched for, and may lie lower. Thresholds of attachment aren't checked against measurements."], "members": [{"member": "e⁻ + SiBr → Si⁻ + Br", "ωB97M-V": 2.45, "PBE0-D3(BJ)": 2.36, "r²SCAN-D4": 2.32, "B2GP-PLYP-D3(BJ)": 2.45, "CCSD(T)": 2.26}, {"member": "e⁻ + SiBrI → SiI⁻ + Br", "ωB97M-V": 2.2, "PBE0-D3(BJ)": 2.04, "r²SCAN-D4": 2.01, "B2GP-PLYP-D3(BJ)": 2.13, "CCSD(T)": 2.02}, {"member": "e⁻ + SiBrI2 → SiI2⁻ + Br", "ωB97M-V": 0.41, "PBE0-D3(BJ)": 0.59, "r²SCAN-D4": 0.65, "B2GP-PLYP-D3(BJ)": 0.57, "CCSD(T)": 0.41}, {"member": "e⁻ + SiBrI3 → SiI3⁻ + Br", "ωB97M-V": 0.22, "PBE0-D3(BJ)": 0.38, "r²SCAN-D4": 0.42, "B2GP-PLYP-D3(BJ)": 0.37, "CCSD(T)": 0.28}], "agreement": {"margin": 0.05, "all methods": {"on_each_member's_sign": {"agree": 4, "disagree": 0}, "on_each_pair's_order": {"agree": 6, "disagree": 0}}, "PBE0-D3(BJ) against ωB97M-V": {"on_each_member's_sign": {"agree": 4, "disagree": 0}, "on_each_pair's_order": {"agree": 6, "disagree": 0}, "mean_difference": 0.0225, "mean_absolute_difference_as_percent_of_the_mean_size": 11.2, "mean_absolute_difference_in_changes_between_members_as_percent_of_their_mean_size": 15.0}, "r²SCAN-D4 against ωB97M-V": {"on_each_member's_sign": {"agree": 4, "disagree": 0}, "on_each_pair's_order": {"agree": 6, "disagree": 0}, "mean_difference": 0.03, "mean_absolute_difference_as_percent_of_the_mean_size": 14.4, "mean_absolute_difference_in_changes_between_members_as_percent_of_their_mean_size": 19.1}, "B2GP-PLYP-D3(BJ) against ωB97M-V": {"on_each_member's_sign": {"agree": 4, "disagree": 0}, "on_each_pair's_order": {"agree": 6, "disagree": 0}, "mean_difference": 0.06, "mean_absolute_difference_as_percent_of_the_mean_size": 7.2, "mean_absolute_difference_in_changes_between_members_as_percent_of_their_mean_size": 9.9}, "CCSD(T) against ωB97M-V": {"on_each_member's_sign": {"agree": 4, "disagree": 0}, "on_each_pair's_order": {"agree": 6, "disagree": 0}, "mean_difference": -0.0775, "mean_absolute_difference_as_percent_of_the_mean_size": 8.1, "mean_absolute_difference_in_changes_between_members_as_percent_of_their_mean_size": 11.0}}}]}